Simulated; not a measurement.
{"formula": "La2AsICl", "space_group": "P3m1", "property": "relaxed structure and formation energy", "method": {"name": "r²SCAN+rVV10", "program": "dft", "known_error": "On layered crystals in our tests, it missed measured formation enthalpies by 0.08 eV per atom and volumes by 1.9% on average. Its competing phases and elements may have used any of our builds. Put on one zero, their energies agreed within 0.13 meV per atom in nine of ten, but about one magnetic run in fifty ended in another state."}, "notes": ["A learned potential took the relaxation's first steps, and DFT finished it. No distortion of lower symmetry was looked for, except any that an order of spins or orbitals brings, so the crystal may be unstable against one.", "The values with spin–orbit coupling rest on a further run, with no atom moved. All the others leave it out.", "The hull is built from a list of measured and predicted phases of these elements, in the same method. Most of those were relaxed by a learned potential and then loosely by DFT, which in a few left the potential's cell as it was.", "The states at the Fermi level are averaged over about 0.1 eV.", "A label such as La1 counts that element's sites, in the structure's order.", "Our list of phases has no other structure of this formula, so none was compared."], "structure": {"cell": {"a": 4.336, "c": 10.091}, "sites": [["La", "1a", 0, 0, 0], ["La", "1b", "1/3", "2/3", 0.3334], ["As", "1c", "2/3", "1/3", 0.1663], ["I", "1a", 0, 0, 0.5439], ["Cl", "1b", "1/3", "2/3", 0.8446]], "relaxed_in": "r²SCAN+rVV10", "before_relaxation": {"source": "a calculated one from the Open Quantum Materials Database", "space_group": "P3m1", "cell": {"a": 4.349, "c": 10.42}, "sites": [["La", "1a", 0, 0, 0], ["La", "1b", "1/3", "2/3", 0.3243], ["As", "1c", "2/3", "1/3", 0.1613], ["I", "1a", 0, 0, 0.5284], ["Cl", "1b", "1/3", "2/3", 0.8478]]}}, "values": {"formation_energy_eV_per_atom": -2.059, "energy_above_hull_meV_per_atom": 7, "cohesive_energy_eV_per_atom": 4.92, "band_gap_eV": 0.0, "states_at_fermi_level_per_eV_per_atom": 0.35, "unenhanced_sommerfeld_coefficient_mJ_per_K2_per_mol_of_atoms": 0.82, "density_g_per_cm3": 5.21, "volume_Å3_per_atom": 32.86, "magnetic_order": "none", "formation_energy_with_spin_orbit_eV_per_atom": -2.055, "band_gap_with_spin_orbit_eV": 0.0, "states_at_fermi_level_with_spin_orbit_per_eV_per_atom": 0.35, "dimensions_of_bonding": 2, "is_polar": true, "nearest_neighbours_Å": {"La–Cl": 2.95, "La–As": 3.01, "La–I": 3.28}, "neighbours": {"La1": "3 Cl at 2.95 Å and 3 As at 3.01 Å [LaCl₃As₃ octahedron, angles 87 to 94°]", "La2": "3 As at 3.02 Å and 3 I at 3.28 Å [LaAs₃I₃ octahedron, angles 83 to 93°]", "As": "6 La (3 at 3.01 and 3 at 3.02 Å)", "I": "3 La at 3.28 Å", "Cl": "3 La at 2.95 Å"}, "lowest_mixture_of_other_formulas": [{"formula": "La6As3I5", "space_group": "C2/m", "share_of_atoms": 0.56, "formation_energy_eV_per_atom": -1.769, "structure_is_by_analogy": true}, {"formula": "LaCl3", "space_group": "P6_3/m", "share_of_atoms": 0.213, "formation_energy_eV_per_atom": -2.871, "structure_is_from": "the Materials Project"}, {"formula": "La6As5Cl", "space_group": "C2/m", "share_of_atoms": 0.16, "formation_energy_eV_per_atom": -1.929, "structure_is_from": "Alexandria"}, {"formula": "La2AsCl2", "space_group": "P-3m1", "share_of_atoms": 0.067, "formation_energy_eV_per_atom": -2.314, "structure_is_by_analogy": true}], "energy_above_that_mixture_meV_per_atom": 7}, "notes_on_the_results": {"notes": ["Through its 3 As and 3 Cl, La1 shares edges with 9 La, and corners with 3 La (La–As–La 180°). Through its 3 As and 3 I, La2 shares edges with 9 La, and corners with 3 La (La–As–La 180°).", "The strongest bonds, judged by their lengths, form layers, and the shortest contact between those is I–Cl at 3.93 Å.", "The formation energy is relative to double hcp La, grey As, solid I₂ and Cl₂ molecules.", "No lower state came from starting with parallel spins."]}, "run_times": {"relaxation_and_ground_state": ["The learned potential PET-MAD, first guess at the structure, which DFT may not use (5 atoms): 11 s on 4 vCPUs (Intel Xeon).", "r²SCAN+rVV10 single point, 4 runs (5 atoms): from 11 s (243 k-points, light settings) to 21 s (243 k-points, spin-polarised, light settings) on 4 vCPUs (Intel Xeon), summing to 66 s.", "r²SCAN+rVV10 relaxation (5 atoms, 243 k-points, 7 steps): 32 s on 4 vCPUs (Intel Xeon).", "r²SCAN+rVV10 relaxation (5 atoms, 576 k-points, 5 steps): 13 s on 16 vCPUs (Intel Xeon).", "r²SCAN+rVV10 single point with band energies (5 atoms, 324 k-points, bands at 191 k-points): 20 s on 16 vCPUs (Intel Xeon).", "r²SCAN+rVV10 single point with density of states (5 atoms, 144 k-points, 1,152-point k-mesh for the density of states): 17 s on 4 vCPUs (Intel Xeon).", "r²SCAN+rVV10+SOC single point with density of states (5 atoms, 144 k-points, 1,152-point k-mesh for the density of states): 23 s on 16 vCPUs (Intel Xeon).", "Together these used 23 vCPU-minutes."]}}